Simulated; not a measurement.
{"material": "amorphous HfO₂", "defect": "Te in place of Hf", "method": "These results are calculated by density functional theory, in the hybrid HSE06 unless a key names another functional. The film is modelled by 6 periodic cells, with no surface, which were chosen from 12 for a low energy and a wide gap. First the learned potential PET-MAD-S 1.6 quenched them from the melt at about 70 K/ps, with springs to keep hot anions from pairing. r²SCAN then aged each by keeping whichever of over 100 local disturbances lowered it, and r²SCAN+rVV10 relaxed it to zero stress. Plain r²SCAN then relaxed its atoms once more. Each site is a random Hf atom of a cell. The film only relaxes about the defect, and isn't melted or annealed with it, so an impurity that was there during growth may be bonded otherwise. Our plane-wave PAW DFT code relaxed each charge at fixed volume and spin, first in r²SCAN (500 eV) from distorted starts and from the neighbouring charges' structures, and then in HSE06 (450 eV) from the best of those, at Γ. Spin–orbit coupling and zero-point motion are left out. Charged cells have Kumagai and Oba's correction, and vertical levels that of Gake et al., both in our own code, with the film's dielectric constants from perturbation theory in r²SCAN, at Γ in one to three of its cells.", "known_error": "In our tests, mostly on vacancies, H and main-group guests in oxides and nitrides, a site's thermodynamic level in HSE06 moved by 0.05 eV in VASP at the same structures (root mean square), by 0.2 in a cell four times as large, and by 0.2 with 60% more starts, which moved a mean of six sites by 0.1. Most hardly moved, and a few by 1 eV or more. Those starts moved HSE06's vertical levels by 0.4 eV, and formation energies in both HSE06 and r²SCAN by 0.2, apart from two sites in Si₃N₄. Where we compared them, HSE06's gaps of such cells lay from about 1.5 eV under measured ones (SiO₂ and AlN) to about 1 over (Nb₂O₅), so whether a level near an edge is in a real film's gap isn't settled.", "check_against_measurements": "In HSE06, eleven vertical levels in amorphous oxides were 0.9 eV from measured absorption, photoemission and detrapping energies (root mean square), which misses our bar of 0.6, though an absorption also has the attraction that these leave out. The error in a change was 1.2 eV, against 2.1 for predicting none. HSE06's thermodynamic levels in two silicate glasses failed against redox potentials in melts: under 80% of pairs were in order, and changes were worse than predicting none. A melt compensates each charge and these cells don't, and the errors follow the defect's charge, by about 1 eV for each unit.", "definitions": "A level is the Fermi level at which two relaxed charges are equal in energy, whatever barrier lies between them. A vertical level keeps the atoms of its first charge, and has no attraction between electron and hole. Each method's edges are its own highest filled and lowest empty levels of the same cell with nothing added. They can be tail states, and they and the film's own traps can lie on the miscoordinated atoms that a fast quench leaves. U is the level at which a charge gains an electron less that at which it loses one. It is given only at sites where every carrier is on or beside the defect, and the spin on the Te changes in both steps with no bond between anions made or broken, so its mean needn't be the difference of the mean levels. A carrier counts as spread if under about half of it lies in a sphere of 15 atoms' volume. So small a cell can't hold a shallow, hydrogen-like state. A state with no unpaired electron is spin-restricted. Each method has its own state of each charge, which is the lowest that it found, except that one with a spread carrier has to be 0.7 eV lower to count, and one with a carrier trapped elsewhere 0.5 eV. Charges that weren't tried can be lower, as the film itself can trap further carriers. A bond is any contact within 0.45 Å of the covalent radii's sum that no third atom bridges at over 80°. Formation energies have the Fermi level at the method's own valence edge, and exchange atoms with trigonal Te and hcp Hf. They leave out what the glass itself gained, where undoing the defect shows a gain. If the Te held all the change, its formal valence would be the charge plus 4. An atom's spin or share is that in its Voronoi cell.", "charges_tried": ["+2", "+1", "0", "−1"], "site": "2 of 6", "place_angstrom": [4.57, 2.64, 4.63], "bonds_of_the_Hf_that_was_there_in_r2scan": "O at 1.98, O at 2.03, O at 2.05, O at 2.10, O at 2.19, O at 2.21 Å", "the_host_cells_atoms_by_number_of_bonds_in_r2scan": {"Hf": {"6": 9, "7": 20, "8": 6, "9": 1}, "O": {"2": 1, "3": 37, "4": 32, "5": 2}}, "structure_before_relaxing_made_from_the_r2scan_host": {"lattice_angstrom": [[10.716, 0.198, -0.135], [0.195, 10.856, 0.181], [-0.131, 0.181, 10.721]], "positions_angstrom": {"Hf1": [1.67, 3.96, 5.41], "Hf2": [6.84, 9.04, 3.73], "Hf3": [1.4, 0.49, 5.13], "Hf4": [10.37, 1.7, 2.47], "Hf5": [6.75, 5.89, 2.44], "Hf6": [5.94, 1.47, 8.75], "Hf7": [9.3, 11.17, 10.78], "Hf8": [10.06, 5.91, 7.61], "Hf9": [9.34, 3.9, 4.69], "Hf10": [2.89, 4.46, 9.14], "Hf11": [5.9, 4.32, 7.35], "Hf12": [5.94, 4.17, 10.67], "Hf13": [2.96, 1.64, 7.52], "Hf14": [10.06, 9.2, 4.92], "Hf15": [5.26, 6.97, 9.06], "Hf16": [3.14, 9.58, 9.57], "Hf17": [7.66, 6.71, 5.67], "Hf18": [6.6, 9.41, 0.5], "Hf19": [2.44, 4.19, 1.81], "Hf20": [4.82, 9.37, 6.46], "Hf21": [9.97, 4.2, 0.06], "Hf22": [1.61, 8.99, 2.24], "Hf23": [10.19, 6.52, 2.88], "Hf24": [7.77, 9.19, 8.01], "Hf25": [6.88, 1.93, 2.2], "Hf26": [0.23, 10.12, 8.13], "Hf27": [4.4, 6.13, 4.87], "Hf28": [4.11, 7.13, 1.28], "Hf29": [2.0, 7.46, 6.84], "Hf30": [1.72, 1.21, 0.14], "Hf31": [8.98, 7.84, 10.76], "Hf32": [9.47, 2.66, 7.6], "Hf33": [1.31, 6.86, 10.36], "Hf34": [4.22, 10.75, 2.73], "Hf35": [7.54, 0.67, 5.51], "O36": [5.91, 6.32, 6.53], "O37": [1.08, 9.46, 6.24], "O38": [8.3, 10.36, 4.19], "O39": [10.89, 7.74, 1.1], "O40": [1.42, 5.94, 8.25], "O41": [3.9, 3.96, 0.49], "O42": [8.36, 4.91, 6.44], "O43": [4.77, 8.72, 10.52], "O44": [1.63, 2.27, 1.87], "O45": [2.92, 12.92, 5.52], "O46": [9.86, 4.17, 8.78], "O47": [5.77, 6.01, 0.48], "O48": [3.08, 4.05, 3.8], "O49": [10.38, 2.18, 0.23], "O50": [2.34, 2.45, 9.4], "O51": [8.77, 2.79, 3.06], "O52": [10.02, 6.48, 9.68], "O53": [5.26, 10.09, 4.49], "O54": [4.22, 5.5, 7.98], "O55": [8.57, 6.46, 1.55], "O56": [6.48, 1.84, 4.32], "O57": [3.57, 8.38, 7.98], "O58": [6.67, 10.97, 7.29], "O59": [7.33, 10.84, 9.79], "O60": [0.13, 5.08, 4.43], "O61": [7.0, 8.8, 5.87], "O62": [0.42, 2.4, 4.34], "O63": [8.83, 2.14, 5.75], "O64": [1.35, 4.74, 10.56], "O65": [10.68, 10.97, 4.02], "O66": [6.36, 8.0, 1.96], "O67": [7.37, 2.75, 7.96], "O68": [8.59, 9.35, 1.06], "O69": [3.64, 8.67, 2.54], "O70": [2.53, 3.62, 7.25], "O71": [4.54, 1.8, 2.78], "O72": [8.55, 0.98, 1.52], "O73": [10.65, 4.05, 6.44], "O74": [2.51, 5.83, 5.66], "O75": [3.22, 0.0, 0.67], "O76": [6.55, 5.36, 8.98], "O77": [4.63, 5.95, 2.85], "O78": [8.79, 7.82, 4.11], "O79": [1.26, 8.44, 8.75], "O80": [4.18, 0.38, 8.78], "O81": [0.54, 10.55, 1.32], "O82": [3.32, 10.74, 6.54], "O83": [2.19, -0.24, 3.37], "O84": [8.21, 5.38, 3.88], "O85": [5.37, 4.34, 5.25], "O86": [2.31, 6.24, 1.68], "O87": [6.34, 3.89, 2.11], "O88": [6.27, 7.04, 4.18], "O89": [4.9, 2.24, 6.76], "O90": [5.87, 8.63, 8.04], "O91": [10.81, 4.87, 1.8], "O92": [6.27, 1.91, 0.17], "O93": [0.72, 1.14, 7.0], "O94": [8.09, 4.01, 0.23], "O95": [6.27, 10.57, 2.16], "O96": [10.72, 7.36, 6.23], "O97": [2.37, 8.43, 0.4], "O98": [3.75, 7.97, 5.53], "O99": [9.25, 10.14, 6.7], "O100": [8.51, 7.34, 7.49], "O101": [0.61, 8.02, 3.7], "O102": [9.55, 9.42, 9.36], "O103": [4.92, 3.32, 8.99], "O104": [7.22, 8.08, 9.89], "O105": [3.35, 6.57, 10.04], "O106": [1.63, 10.9, 9.43], "O107": [9.58, 1.03, 8.72], "Te108": [4.57, 2.64, 4.63]}}, "gap_in_hse06_ev": 5.43, "gap_in_r2scan_ev": 4.33, "levels": [{"charges": "+2/+1", "above_valence_edge_in_hse06_ev": 1.99, "below_conduction_edge_in_hse06_ev": 3.44, "above_valence_edge_in_r2scan_ev": 1.22}, {"charges": "+1/0", "above_valence_edge_in_hse06_ev": 1.65, "below_conduction_edge_in_hse06_ev": 3.78, "above_valence_edge_in_r2scan_ev": 0.97}, {"charges": "0/−1", "above_valence_edge_in_hse06_ev": 3.69, "below_conduction_edge_in_hse06_ev": 1.74, "above_valence_edge_in_r2scan_ev": 2.92}, {"charges": "+2/0", "above_valence_edge_in_hse06_ev": 1.82, "below_conduction_edge_in_hse06_ev": 3.61, "above_valence_edge_in_r2scan_ev": 1.09}], "vertical_levels": [{"from_charge": "+2", "to_charge": "+1", "above_valence_edge_in_hse06_ev": 3.75, "below_conduction_edge_in_hse06_ev": 1.68}, {"from_charge": "+1", "to_charge": "+2", "above_valence_edge_in_hse06_ev": 0.48, "below_conduction_edge_in_hse06_ev": 4.95}, {"from_charge": "+1", "to_charge": "0", "above_valence_edge_in_hse06_ev": 2.98, "below_conduction_edge_in_hse06_ev": 2.46}, {"from_charge": "0", "to_charge": "+1", "above_valence_edge_in_hse06_ev": 0.28, "below_conduction_edge_in_hse06_ev": 5.16}, {"from_charge": "0", "to_charge": "−1", "above_valence_edge_in_hse06_ev": 5.4, "below_conduction_edge_in_hse06_ev": 0.03}, {"from_charge": "−1", "to_charge": "0", "above_valence_edge_in_hse06_ev": 1.82, "below_conduction_edge_in_hse06_ev": 3.61}], "u_by_charge_in_hse06_ev": {"+1": -0.34, "0": 2.04}, "states_in_hse06": [{"charge": "+2", "unpaired_electrons": 0, "lowest_of_the_charges_tried_at_fermi_levels": "below 1.82 eV", "formation_energy_in_r2scan_ev": 6.67, "correction_included_in_hse06_ev": 0.19, "bonds_of_the_added_Te": "O at 1.87, O at 1.88, O at 1.95, O at 1.96, O at 2.01, O at 2.05 Å", "other_minima": [{"uncorrected_energy_over_this_in_hse06_ev": 0.08, "unpaired_electrons": 0}], "unpaired_electrons_tried_in_either_method": [0], "starts": {"HSE06": 2, "r²SCAN": 12}, "largest_force_ev_per_angstrom": 0.041, "relaxed_positions_of_atoms_that_moved_over_0.15_angstrom": {"Hf13": [2.81, 1.58, 7.59], "O36": [5.91, 6.16, 6.39], "O48": [3.23, 4.04, 3.89], "O71": [4.34, 1.81, 3.0], "O85": [5.42, 4.24, 5.13], "O89": [4.84, 2.28, 6.54], "O106": [1.72, 10.96, 9.31]}}, {"charge": "+1", "unpaired_electrons": 1, "carriers": "on or beside the defect", "formation_energy_in_r2scan_ev": 7.89, "correction_included_in_hse06_ev": 0.0, "bonds_of_the_added_Te": "O at 1.87, O at 1.94, O at 1.97, O at 2.03, O at 2.04 Å", "atoms_with_most_spin": [{"atom": "Te108", "spin": 0.3}, {"atom": "O89", "spin": 0.19, "from_the_added_atom_angstrom": 2.0, "bonds": "Te at 2.04, Hf at 2.25, Hf at 2.30, Hf at 2.32 Å"}, {"atom": "O71", "spin": 0.16, "from_the_added_atom_angstrom": 1.9, "bonds": "Te at 1.94, Hf at 2.09, Hf at 2.63 Å"}, {"atom": "O56", "spin": 0.13, "from_the_added_atom_angstrom": 2.0, "bonds": "Te at 2.03, Hf at 2.04, Hf at 2.20 Å"}], "other_minima": [{"uncorrected_energy_over_this_in_hse06_ev": 0.19, "unpaired_electrons": 1}], "unpaired_electrons_tried_in_either_method": [1], "starts": {"HSE06": 2, "r²SCAN": 12}, "largest_force_ev_per_angstrom": 0.044, "relaxed_positions_of_atoms_that_moved_over_0.15_angstrom": {"Hf13": [2.77, 1.59, 7.66], "Hf27": [4.26, 5.96, 4.75], "Hf35": [7.69, 0.54, 5.56], "O36": [5.83, 5.94, 6.21], "O45": [2.95, 13.04, 5.42], "O48": [2.8, 4.46, 3.77], "O57": [3.5, 8.58, 7.88], "O71": [4.46, 1.86, 2.99], "O74": [2.51, 5.81, 5.82], "O82": [3.42, 10.85, 6.41], "O84": [8.1, 5.28, 3.91], "O85": [5.06, 3.94, 5.15], "O89": [4.87, 2.2, 6.94], "O90": [5.86, 8.4, 7.91], "O106": [1.72, 10.99, 9.33], "Te108": [4.69, 2.12, 4.9]}}, {"charge": "0", "unpaired_electrons": 0, "carriers": "on or beside the defect", "lowest_of_the_charges_tried_at_fermi_levels": "above 1.82 eV and below 3.69 eV", "formation_energy_in_r2scan_ev": 8.86, "bonds_of_the_added_Te": "O at 1.93, O at 1.98, O at 2.10, O at 2.10, O at 2.37 Å", "unpaired_electrons_tried_in_either_method": [0, 2], "starts": {"HSE06": 1, "r²SCAN": 21}, "largest_force_ev_per_angstrom": 0.021, "relaxed_positions_of_atoms_that_moved_over_0.15_angstrom": {"O36": [5.98, 6.06, 6.36], "O42": [8.52, 4.95, 6.39], "O45": [2.69, 12.97, 5.75], "O48": [3.09, 3.86, 3.77], "O71": [4.66, 1.9, 2.57], "O85": [5.29, 4.14, 5.14], "O89": [4.92, 2.24, 7.0], "O90": [5.86, 8.48, 7.96], "O93": [0.46, 1.07, 6.99], "Te108": [4.54, 2.5, 4.44]}}, {"charge": "−1", "unpaired_electrons": 1, "carriers": "on or beside the defect", "lowest_of_the_charges_tried_at_fermi_levels": "above 3.69 eV", "formation_energy_in_r2scan_ev": 11.78, "correction_included_in_hse06_ev": 0.14, "bonds_of_the_added_Te": "O at 2.03, O at 2.04, O at 2.08, O at 2.34 Å", "atoms_with_most_spin": [{"atom": "Te108", "spin": 0.55}], "unpaired_electrons_tried_in_either_method": [1], "starts": {"HSE06": 1, "r²SCAN": 16}, "largest_force_ev_per_angstrom": 0.008, "relaxed_positions_of_atoms_that_moved_over_0.15_angstrom": {"Hf11": [5.73, 4.26, 7.38], "Hf13": [3.12, 1.75, 7.53], "Hf19": [2.3, 4.21, 1.71], "Hf23": [10.33, 6.58, 2.82], "Hf27": [4.47, 6.23, 4.97], "O36": [6.02, 6.11, 6.4], "O42": [8.58, 4.96, 6.41], "O45": [2.74, 12.99, 5.72], "O48": [2.92, 3.85, 3.65], "O56": [6.61, 1.65, 4.1], "O71": [4.64, 1.83, 2.32], "O78": [8.91, 7.7, 4.1], "O84": [8.01, 5.23, 3.98], "O85": [4.74, 4.29, 5.51], "O89": [4.98, 2.2, 7.0], "O92": [6.41, 1.94, 0.07], "O93": [0.42, 1.07, 6.97], "Te108": [4.53, 2.73, 4.14]}}]}